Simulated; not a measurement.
{"formula": "Hg2P2Se6", "space_group": "C2/c", "property": "point defect", "of": {"defect": "Se vacancy", "site": ["Se", "8f", 0.2142, 0.1096, 0.1583]}, "method": {"name": "r²SCAN+rVV10 supercell at one k-point, searched from several starting structures in PBEsol, corrected for its size, and set against HSE06's band edges", "program": "VASP 6.6.1, with our DFT code for the band edges and the permittivity, and pydefect 0.10.1 for the correction", "known_error": "Seven anion vacancies' levels were 0.6 eV from measured ones on average; formation energies were 0.5 eV off for Schottky and Frenkel pairs, nearly all in halides, and a like calculation of neutral oxygen vacancies was 0.8 eV off."}, "notes": ["The remaining notes are on the crystal's structure and ground state.", "The gap in r²SCAN+rVV10 is typically 20 to 30% too narrow, by our tests."], "caution": "Some of these results are doubtful; see the notes after them.", "structure": {"cell": {"a": 6.572, "b": 11.445, "c": 13.691, "beta": 98.28}, "sites": [["Hg", "8f", 0.1765, 0.0918, 0.4393], ["P", "8f", 0.206, 0.2339, 0.9168], ["Se", "8f", 0.1188, 0.4186, 0.1227], ["Se", "8f", 0.1279, 0.1996, 0.6124], ["Se", "8f", 0.2142, 0.1096, 0.1583]], "relaxed_in": "r²SCAN+rVV10", "starting_structure": "a measured one from the Crystallography Open Database"}, "values": {"host_band_gap_eV": 1.9, "stable_charges": [0, -2], "transition_levels": [{"charges": "0/-2", "above_valence_band_eV": 1.74, "below_conduction_band_eV": 0.15}], "formation_energy_with_fermi_level_at_valence_band_top_eV": {"0": 0.36, "-1": 2.22, "-2": 3.85}, "formation_energy_with_fermi_level_in_mid_gap_eV": 0.36, "growth_for_these_energies": {"favours_the_defect": "most", "chemical_potentials_from_elements_at_0_K_eV": {"Se": -0.22}, "in_equilibrium_with": ["elemental P", "solid HgSe from the Materials Project"]}, "opposite_growth": {"chemical_potentials_from_elements_at_0_K_eV": {"Se": 0.0}, "in_equilibrium_with": ["elemental Se"], "adds_to_formation_energy_eV": 0.22}, "capture_of_a_carrier": {"charge_before": -2, "captures": "hole", "zero_phonon_line_eV": 1.63, "relaxation_energy_eV": 0.42, "mean_phonon_energy_meV": 13, "huang_rhys_factor": 31.6, "classical_barrier_to_nonradiative_capture_eV": 0.88, "emission_peak_if_radiative_eV": 1.21, "emission_width_at_300_K_eV": 0.35}}, "ground_state": {"method": "r²SCAN+rVV10", "program": "our DFT code", "energy_above_hull_meV_per_atom": 0, "magnetic_order": "none"}, "notes_on_the_results": {"notes": ["Charges from +2 to −2 were calculated, in a supercell of 60 atoms whose images lie 11.4 Å apart. There, at one mean-value k-point, away from Γ, VASP relaxed eleven defect structures with PBEsol, and then, with r²SCAN+rVV10, the best at each charge that the defect held. A relaxation stops, often at its first step in the second functional, once it is predicted to gain under 4 meV more in the first or 8 meV in the second, and that gain is counted. One that runs out of steps may have up to 50 meV left. The size correction (after Kumagai and Oba) uses a static permittivity taken as 7.7 to 17.9 by axis. In our DFT code's perturbation theory with r²SCAN a polar vibration is too near zero in frequency to fix the permittivity, and that vibration is taken as real and very soft. Of three sites it is on the one that is lowest at a charge of 0, by 0.15 and 0.41 eV in PBEsol. Its other charges were started only there, and on another site its levels may differ.", "Aligned by the mean electrostatic potential, HSE06's valence-band top lies 0.25 eV below r²SCAN+rVV10's, and its conduction-band bottom 0.24 eV above r²SCAN+rVV10's, whose gap is 1.40 eV with the supercell's settings. These values leave out spin–orbit coupling, which narrows the ground state's gap by 0.04 eV. Unless it is said below, a deep level stays put while those edges move, so its depth changes by that edge's shift.", "The level (0/−2) takes more than one electron at once (negative U), and there the charge −1 lies 0.12 eV higher.", "At a charge of 0, its nearest P (at first 2.17 Å away) moves about 0.3 Å inwards. At a charge of −2, one Hg atom nearby moves 1.4 Å towards the site, and then has 1 Hg at 2.66 Å and 3 Se at 2.71 to 3.13 Å.", "At a charge of −2 the defect can capture a hole from the valence-band top, which frees 1.63 eV. The atoms then move, by 11.9 amu^½ Å in mass-weighted distance, and give 0.42 eV to phonons, so the emission peaks at 1.21 eV. Of that relaxation, 0.08 eV is the correction for the cell's size, mostly for the ions' polarisation beyond it. The motion and its forces are only those within the cell. By the forces that set off that motion, the phonons' mean energy is 13 meV, and so the Huang–Rhys factor is 32. That makes the band 0.17 eV wide at half its height in the cold, and 0.35 eV at 300 K. The two states' parabolas cross 0.88 eV up, which is the classical barrier to capture without light. Any error in HSE06's gap passes into these energies. This capture is at the level (−1/−2), 1.63 eV above the valence-band top and 0.27 eV below the conduction-band bottom. That isn't among the levels above, since the state at a charge of −1 misses being stable by 0.12 eV where it comes nearest. In that state, with one unpaired electron and 73% of the atoms' spin on two Hg and three Se, its nearest P (at first 2.17 Å away) moves about 0.2 Å inwards. Stiff modes rule the phonons' mean energy, so the Huang–Rhys factor is a lower bound. In our tests in GaN, this method's emission peaks were 0.15 to 0.9 eV too low.", "That near the conduction-band bottom, and at so high a charge, (0/−2) may not lie in the gap at all, given the error of the correction for the cell's size.", "The level (0/−2) lies inside r²SCAN's own conduction band, and would leave the gap if it moved with that edge to HSE06's. Only the nearest neighbours are listed, so longer bonds may be left out."]}, "run_times": {"this_property": ["Our DFT code, r²SCAN single point (20 atoms, 24 k-points): 17 s on 4 vCPUs (AMD EPYC).", "Our DFT code, r²SCAN single point (20 atoms, 105 k-points): 13 s on 16 vCPUs (AMD EPYC).", "Our DFT code, r²SCAN single point with band energies, 3 runs (20 atoms): from 7 s (45 k-points, bands at 4 k-points) to 27 s (24 k-points, bands at 67 k-points) on 16 vCPUs, summing to 53 s.", "Our DFT code, r²SCAN single point with band energies, 2 runs (20 atoms, 24 k-points): 19 s (bands at 5 k-points) and 24 s (bands at 8 k-points) on 4 vCPUs (AMD EPYC).", "Our DFT code, HSE06 single point with band energies (20 atoms, 30 k-points, bands at 4 k-points): 3.0 min on 32 vCPUs (Intel Xeon).", "Our DFT code, r²SCAN DFPT Γ-point phonons, permittivity and Born charges with their ground state (20 atoms, 50 k-points, further k-points of its own for the field's response): 1.8 min on 16 vCPUs (AMD EPYC).", "pydefect, finite-size charge corrections, 11 runs: 2 to 3 s each on 4 vCPUs, summing to 26 s.", "Its runs, timed or not, include those on the perfect crystal, and any on an element, but not those behind its hull of competing phases."]}}